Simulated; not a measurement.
{"formula": "Tl3Pu2HfS6", "space_group": "C2/m", "property": "magnetic ground state among collinear orders", "method": {"name": "r²SCAN+rVV10", "program": "dft", "known_error": "On compounds of Ce, Yb and the actinides in our tests, it told rightly whether a magnet has a net moment or is an antiferromagnet in 29 of 41, and gave moments to 30 of 43 that have no magnetic order."}, "notes": ["The moments are spins alone, and a site's is that within a sphere whose radius is about 0.4 of its atom's shortest bond.", "A label such as S1 counts that element's sites, in the structure's order.", "The values with spin–orbit coupling rest on a further run, with no atom moved and the spins started along c. All the others leave it out. A small change in an actinide's spin doesn't show that the coupling matters little.", "The polarisation is averaged over about 0.1 eV.", "A partly filled 5f shell has several states in r²SCAN, and a calculation can end in one that is up to 0.1 eV per atom above the lowest, with another gap and another ranking of the magnetic orders. In our tests, r²SCAN's volumes for metals with moments on plutonium ran from 6% too small to 10% too large.", "The moments on plutonium are the spins alone, without the orbital moment, which opposes the spin and is usually as large or larger. The real moments on plutonium, and their order, may be quite different, and in many such metals they vanish. With five 5f electrons plutonium's real moment is about 1 μB at most, and with six it is zero, so a larger spin here doesn't mean a larger real moment.", "r²SCAN+rVV10 can give a metal moments that are too large, or that the real one lacks, and can choose the wrong order."], "caution": "Some of these results are doubtful; see the notes after them.", "values": {"magnetic_order": "ferromagnetic", "kind_of_order_is_decided_in_this_method": false, "net_moment_μB_per_formula_unit": 11.0, "magnetisation_T": 0.42, "site_moments_μB": {"Pu": 4.93, "Hf": 0.09, "S1": -0.03, "S2": -0.03}, "spin_polarisation_at_fermi_level_percent": 100, "whole_band_gap_of_the_insulating_spin_eV": 1.88, "with_spin_orbit": {"sizes_of_spin_moments_μB": {"Pu": 4.7}, "net_spin_moment_μB_per_formula_unit": 10.62}, "without_it_on_the_same_k_points": {"sizes_of_spin_moments_μB": {"Pu": 4.92}, "net_spin_moment_μB_per_formula_unit": 11.0}, "list_of_orders": [{"order": "spins opposed in none of the Pu–Pu pairs at 3.96 Å, none at 4.00 Å and all at 7.74 Å", "energy_meV_per_magnetic_atom": -0.1}, {"order": "parallel spins", "energy_meV_per_magnetic_atom": 0}, {"order": "spins opposed in half of the Pu–Pu pairs at 3.96 Å, 1/4 at 4.00 Å and none at 7.74 Å", "energy_meV_per_magnetic_atom": 16.8}, {"order": "spins opposed in all of the Pu–Pu pairs at 3.96 Å, none at 4.00 Å and all at 7.74 Å", "energy_meV_per_magnetic_atom": 21}]}, "structure": {"cell": {"a": 6.896, "b": 11.963, "c": 7.745, "beta": 107.17}, "sites": [["Tl", "2a", 0, 0, 0], ["Tl", "4g", 0, 0.3272, 0], ["Pu", "4h", 0, 0.1653, 0.5], ["Hf", "2d", 0, 0.5, 0.5], ["S", "4i", 0.2615, 0, 0.7046], ["S", "8j", 0.2187, 0.3465, 0.6953]], "relaxed_in": "r²SCAN+rVV10", "starting_structure": "a calculated one from the Alexandria database"}, "ground_state": {"method": "r²SCAN+rVV10", "program": "dft", "energy_above_hull_meV_per_atom": 47}, "notes_on_the_results": {"notes": ["By their coarse meshes of k-points, the list's energies can be several meV off.", "The magnetic order is undecided, since the lowest states are too close to rank with confidence. One of them has opposed spins and no net moment, and the values are for another.", "This is the lowest state found from 13 collinear starts. The list's distances and energies, per Pu, are from rougher runs with fewer k-points, on the structure relaxed from parallel spins. With the two compared states relaxed and with the full k-points, the best other state lies 0.3 meV per Pu higher. The list leaves out further states, from +23 up.", "It is a half-metal, with its gap in the minority spin. DFT can miss strong correlation in the 5f bands of plutonium, so the real states at the Fermi level may be quite different."]}}